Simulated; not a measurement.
{"subject": "Diffusion of one Mg adatom at a B step (with a triangular microfacet) of Al(111)", "series": ["Adatoms at a B step (with a triangular microfacet) of Al(111), in which the adatom changes", "Mg adatoms at a B step (with a triangular microfacet) of metals' close-packed faces, in which the substrate's metal changes"], "substrate": "The cell has Al₉₆ and one adatom, in 11.28 × 13.23 Å at 90°, and is 25.3 Å high. It was cut from the fcc crystal (a = 3.990 Å in r²SCAN+rVV10), with close-packed rows along x, and its lowest 48 atoms are held. The slab is the vicinal (3 3 2) face, whose straight steps have no kinks and lie only five or six rows apart. The clean slab was relaxed in each semilocal method, also from one random shake, which found nothing lower by over 0.02 eV. No other reconstruction was tried, whatever the real face does.", "method": {"r²SCAN+rVV10": "Plane-wave PAW in the DFT code, with a cutoff of 450 eV (the middle of a smooth one), 3 × 3 k-points centred on Γ, Gaussian smearing of 0.15 eV extrapolated to zero, and a dipole correction. Spin is collinear, with a free moment. Each site and saddle is converged to 0.03 eV/Å on DFT's own forces, and each saddle's DFT curvature along its path is negative or nearly zero, unless a doubt says otherwise. Forces had an SCF tolerance of 1e-6 eV an atom, which is looser than the default. Each energy had the default, and the program's search for lower electronic states.", "PBEsol": "Converged in the same way at its own lattice constant (+0.6%), with a cutoff of 420 eV. Its points began at r²SCAN+rVV10's, and it had no search of its own for other sites or paths.", "RPBE": "Converged in the same way at its own lattice constant (+1.9%), with a cutoff of 420 eV. Its points began at r²SCAN+rVV10's, and it had no search of its own for other sites or paths.", "search": "The learned potential PET-MAD-S v1.6.0, corrected to this case's 45 r²SCAN+rVV10 points, proposed the structures. From 19 unlike places it found 6 sites and traced 5 paths between sites, and 3 exchanges with one surface atom, of which DFT followed the lowest if it came within about 0.6 eV of the hops. Every energy here is DFT's, but which sites a saddle joins, and the stability of each point in other directions, rest on that corrected potential.", "left_out": "The energies have no zero-point or thermal part, and no spin–orbit coupling. The cell is neutral, and the surface has no defects but those named."}, "known_errors": ["Against 5 measured barriers along steps, r²SCAN+rVV10's median error is 35% (0.27 eV), and against 10 measured Ehrlich–Schwoebel barriers it is 0.15 eV (120% of their mean size), with 0.68 eV the worst. PBEsol's are 39% and 136%, and RPBE's 30% and 98%. Always guessing the median measured value would err by 18% and 0.05 eV (44%), so both miss our marks. It was noticed afterwards that one measured descent probably counts from a trap at the step's brink. Counted so, r²SCAN+rVV10's median error falls to 0.10 eV (85%), which still misses. Real steps have kinks, at which descent can be easier. On flat faces, mostly of metals, r²SCAN+rVV10's barriers have a median error of 26% against 87 measurements, which misses our mark of 20%.", "Against 26 measured adsorption energies of metal atoms, nearly all on metals, r²SCAN+rVV10's median error is 26% (0.53 eV; always guessing the measured median gives 15%), and it binds too strongly in 21. That misses our mark of 10%.", "A harder search from other starts, begun on another potential, was made for 7 random cases of this sort (1 slower one had not ended, and may do worse). It changed none of 27 barriers by over 0.03 eV, and 1 more had a value in only one of the searches. Rearranged structures are only met by chance, and it met one over 0.1 eV below the usual search's lowest in none of those cases.", "In 4 random cases at steps, one more layer with a finer k-mesh and more vacuum changed barriers by a mean of 0.02 eV (4% of their mean size) and at most 0.05 eV, and adsorption energies by a mean of 0.01 eV (1% or less of their mean size) and at most 0.01 eV. It changed one case's Ehrlich–Schwoebel barriers by more, from +0.09 to -0.06 eV by a hop, and from -0.07 to -0.16 by exchange. Wider terraces weren't tried. "], "meanings": "An adsorption energy is from the clean slab and the free atom, and is negative where the atom binds. The terrace's hop runs along the step, between the first and second rows behind the edge's own. A barrier for descending counts from the lowest site at the brink, or from the terrace's if the brink has none. An Ehrlich–Schwoebel barrier is the descent's saddle less that of the terrace's hop. In an exchange the adatom takes the place of an atom of the edge, and pushes it out to the step's foot. Exchange on the terrace and along the foot isn't covered, though on some (100) faces it is the terrace's easier move.", "energies_eV": {"barrier for hopping on the terrace": {"r²SCAN+rVV10": 0.064, "PBEsol": 0.052, "RPBE": 0.056}, "barrier for hopping along the step's foot": {"r²SCAN+rVV10": 0.29, "PBEsol": 0.254, "RPBE": 0.25}, "barrier for descending by a hop": {"r²SCAN+rVV10": 0.154, "PBEsol": 0.166, "RPBE": 0.076}, "barrier for descending by exchange": {"r²SCAN+rVV10": 0.066, "PBEsol": 0.037, "RPBE": 0.041}, "energy at the step's foot, from the terrace": {"RPBE": -0.571}, "adsorption energy at the step's foot": {"r²SCAN+rVV10": -1.753, "PBEsol": -1.696, "RPBE": -1.251}}, "agreement_between_methods": ["The barrier for hopping along the step's foot spans 0.040 eV among these 3 methods, or 15% of their mean size.", "The adsorption energy at the step's foot spans 0.502 eV among these 3 methods, or 32% of their mean size.", "Of descent by a hop and descent by exchange, descent by exchange is lower in r²SCAN+rVV10, PBEsol and RPBE.", "They agree on the sign of each energy that more than one of them gives."], "rates_per_second": {"about": "At 25, 100, 250 and 400 °C, for crossing one copy of that saddle from the site that its barrier counts from, by transition-state theory with no tunnelling or recrossing. Every method takes r²SCAN+rVV10's prefactors, which treat the adatom alone, on a held slab, as a quantum harmonic oscillator. The prefactors haven't been checked against measurements, and an error of 0.1 eV in a barrier changes a rate 49-fold at 25 °C and 5.6-fold at 400 °C.", "hopping on the terrace": {"prefactor": "2.7e12, 2.7e12, 2.7e12, 2.7e12 (from vibrations of 2.5, 3.1 and 5.7 THz at the site, and 3.0 and 5.5 THz across the saddle)", "note": "The barrier is under 3 kT from 25 °C in r²SCAN+rVV10, PBEsol and RPBE. The motion is then no longer by separate hops, and the rate is only a scale.", "r²SCAN+rVV10": "2.2e11, 3.6e11, 6.4e11, 8.8e11", "PBEsol": "3.5e11, 5.3e11, 8.4e11, 1.1e12", "RPBE": "3.0e11, 4.7e11, 7.7e11, 1.0e12", "fastest_over_slowest": "1.6, 1.5, 1.3, 1.2"}, "hopping along the step's foot": {"prefactor": "3.3e12, 3.2e12, 3.2e12, 3.2e12 (from vibrations of 3.5, 5.4 and 5.9 THz at the site, and 5.2 and 6.6 THz across the saddle)", "r²SCAN+rVV10": "4.1e7, 3.9e8, 5.2e9, 2.2e10", "PBEsol": "1.7e8, 1.2e9, 1.2e10, 4.1e10", "RPBE": "1.9e8, 1.4e9, 1.3e10, 4.4e10", "fastest_over_slowest": "4.7, 3.5, 2.4, 2"}, "descending by a hop": {"prefactor": "1.8e12, 1.8e12, 1.8e12, 1.8e12 (from vibrations of 2.2, 3.2 and 5.6 THz at the site, and 4.1 and 5.3 THz across the saddle)", "note": "The barrier is under 3 kT from 25 °C in RPBE, and from 400 °C in r²SCAN+rVV10 and PBEsol. The motion is then no longer by separate hops, and the rate is only a scale.", "r²SCAN+rVV10": "4.6e9, 1.5e10, 6.0e10, 1.3e11", "PBEsol": "2.9e9, 1.1e10, 4.6e10, 1.1e11", "RPBE": "9.6e10, 1.7e11, 3.4e11, 5.0e11", "fastest_over_slowest": "33, 16, 7.4, 4.7"}, "descending by exchange": {"prefactor": "2.7e12, 2.7e12, 2.7e12, 2.7e12 (assumed to be that for hopping on the terrace, so these rates may be tenfold off or more)", "note": "The barrier is under 3 kT from 25 °C in r²SCAN+rVV10, PBEsol and RPBE. The motion is then no longer by separate hops, and the rate is only a scale.", "r²SCAN+rVV10": "2.1e11, 3.4e11, 6.2e11, 8.5e11", "PBEsol": "6.3e11, 8.5e11, 1.2e12, 1.4e12", "RPBE": "5.4e11, 7.5e11, 1.1e12, 1.3e12", "fastest_over_slowest": "3.1, 2.5, 1.9, 1.6"}}, "sites_and_saddles_in_r²SCAN+rVV10": {"terrace site": {"nearest_neighbours_A": "2 Al at 2.82, 1 Al at 2.88", "distance_beyond_the_edge's_row_A": -4.09, "height_over_the_edge's_row_A": 2.31, "most_displaced_atom_of_the_slab": "Al, by 0.07 Å", "adatom's_Hirshfeld_moment_muB": 0.0, "change_in_the_work_function_eV": -0.28, "atoms_around_the_adatom_A": "Mg 0.00 0.00 0.00; Al 1.47 -0.30 -2.39; Al -1.48 -0.30 -2.39; Al -0.01 2.12 -1.95; Al 0.00 -2.65 -2.79; Al 2.83 2.09 -1.94; Al -2.85 2.09 -1.94"}, "saddle on the terrace": {"energy_over_the_terrace_site_eV": 0.064, "nearest_neighbours_A": "1 Al at 2.81, 1 Al at 2.83, 1 Al at 2.94", "distance_beyond_the_edge's_row_A": -3.3, "height_over_the_edge's_row_A": 2.31, "most_displaced_atom_of_the_slab": "Al, by 0.10 Å", "adatom's_Hirshfeld_moment_muB": 0.28, "cell's_moment_muB": 0.27, "change_in_the_work_function_eV": -0.26, "adatom's_rough_share_of_the_motion_along_the_path": 0.84, "atoms_around_the_adatom_A": "Mg 0.00 0.00 0.00; Al -0.21 -1.11 -2.57; Al 1.28 1.36 -2.13; Al -1.63 1.31 -2.06; Al 2.61 -1.05 -2.44; Al -0.19 3.67 -1.68; Al -3.03 -1.06 -2.48"}, "site at the brink": {"energy_over_the_terrace_site_eV": 0.096, "nearest_neighbours_A": "1 Al at 2.79, 1 Al at 2.80, 1 Al at 2.87", "distance_beyond_the_edge's_row_A": -1.73, "height_over_the_edge's_row_A": 2.24, "most_displaced_atom_of_the_slab": "Al, by 0.10 Å", "adatom's_Hirshfeld_moment_muB": 0.31, "cell's_moment_muB": 0.34, "change_in_the_work_function_eV": -0.29, "atoms_around_the_adatom_A": "Mg 0.00 0.00 0.00; Al 1.48 -0.25 -2.36; Al -1.51 -0.25 -2.34; Al -0.02 2.15 -1.90; Al -0.02 -2.61 -2.66; Al 2.84 2.12 -1.91; Al -2.88 2.12 -1.91"}, "saddle of the descent by a hop": {"energy_over_the_terrace_site_eV": 0.25, "nearest_neighbours_A": "2 Al at 2.77", "distance_beyond_the_edge's_row_A": 0.79, "height_over_the_edge's_row_A": 2.18, "most_displaced_atom_of_the_slab": "Al, by 0.18 Å", "adatom's_Hirshfeld_moment_muB": 0.35, "cell's_moment_muB": 0.41, "change_in_the_work_function_eV": -0.31, "adatom's_rough_share_of_the_motion_along_the_path": 0.99, "atoms_around_the_adatom_A": "Mg 0.00 0.00 0.00; Al -1.58 -0.37 -2.24; Al 1.58 -0.37 -2.24; Al 0.00 -2.67 -2.65; Al 0.00 0.96 -4.18; Al -2.85 -2.76 -2.69; Al 2.85 -2.76 -2.69"}, "saddle of the descent by exchange": {"energy_over_the_terrace_site_eV": 0.162, "nearest_neighbours_A": "1 Al at 2.71, 1 Al at 2.75, 1 Al at 2.93, 1 Al at 3.14", "distance_beyond_the_edge's_row_A": -0.89, "height_over_the_edge's_row_A": 1.95, "most_displaced_atom_of_the_slab": "Al, by 0.74 Å", "adatom's_Hirshfeld_moment_muB": 0.0, "change_in_the_work_function_eV": -0.34, "adatom's_rough_share_of_the_motion_along_the_path": 0.23, "atoms_around_the_adatom_A": "Mg 0.00 0.00 0.00; Al -0.53 1.94 -1.82; Al 1.10 -1.24 -2.20; Al -1.76 -1.07 -2.09; Al 2.35 1.17 -1.72; Al -3.27 1.28 -1.80; Al -0.39 0.21 -4.17"}, "site at the step's foot": {"nearest_neighbours_A": "3 Al at 2.88, 1 Al at 2.90, 1 Al at 2.91", "distance_beyond_the_edge's_row_A": 2.52, "height_over_the_edge's_row_A": 0.07, "most_displaced_atom_of_the_slab": "Al, by 0.14 Å", "adatom's_Hirshfeld_moment_muB": 0.0, "change_in_the_work_function_eV": -0.17, "atoms_around_the_adatom_A": "Mg 0.00 0.00 0.00; Al 1.42 1.29 -2.14; Al -0.01 -1.15 -2.64; Al -1.44 1.29 -2.14; Al 1.45 -2.47 -0.48; Al -1.46 -2.47 -0.48; Al 2.83 -1.09 -2.52; Al -2.84 -1.09 -2.53; Al -0.01 3.67 -1.73"}, "saddle along the step's foot": {"energy_over_the_terrace_site_eV": -0.38, "nearest_neighbours_A": "1 Al at 2.69, 1 Al at 2.71, 2 Al at 3.13", "distance_beyond_the_edge's_row_A": 2.55, "height_over_the_edge's_row_A": 0.12, "most_displaced_atom_of_the_slab": "Al, by 0.20 Å", "adatom's_Hirshfeld_moment_muB": 0.0, "change_in_the_work_function_eV": -0.19, "adatom's_rough_share_of_the_motion_along_the_path": 0.92, "atoms_around_the_adatom_A": "Mg 0.00 0.00 0.00; Al 0.00 1.36 -2.32; Al 0.00 -2.67 -0.46; Al 1.41 -1.13 -2.56; Al -1.41 -1.13 -2.55; Al 2.81 1.26 -2.18; Al -2.81 1.26 -2.18; Al 2.84 -2.50 -0.55; Al -2.84 -2.50 -0.55"}}, "clean_surface": {"work_function_eV": {"r²SCAN+rVV10": 4.13, "PBEsol": 4.11, "RPBE": 3.99}}, "free_atom": {"moment_muB": {"r²SCAN+rVV10": 0.0, "PBEsol": 0.0, "RPBE": 0.0}}, "run_times": ["r²SCAN+rVV10 relaxation of a bulk metal in the DFT code (1 atoms): 7 s on 8 vCPUs (AMD EPYC).", "r²SCAN+rVV10 relaxation of a clean slab (96 atoms): 130 s on 16 vCPUs (AMD EPYC).", "search for sites and paths on the learned potential PET-MAD-S v1.6.0 (97 atoms): 533 s on 8 vCPUs (AMD EPYC).", "r²SCAN+rVV10 single points that steer the search in the DFT code, 5 runs (97 atoms): 11 to 26 s each on one H100.", "search for sites and paths on the learned potential PET-MAD-S v1.6.0, corrected to the DFT points so far, 5 runs (97 atoms): 222 to 584 s each on 8 vCPUs (AMD EPYC, Intel Xeon).", "r²SCAN+rVV10 points that settle a minimum, and its search for lower states, in the DFT code, 5 runs (97 atoms): 25 to 52 s each on one H100.", "r²SCAN+rVV10 points that settle a saddle, and its search for lower states, in the DFT code, 6 runs (97 atoms): 31 to 102 s each on one H100.", "r²SCAN+rVV10 single point of a clean slab, with the search for lower states, in the DFT code (96 atoms): 420 s on 16 vCPUs (Intel Xeon Platinum 8488C).", "r²SCAN+rVV10 states of a free atom in the DFT code (1 atoms): 36 s on 8 vCPUs (AMD EPYC).", "r²SCAN+rVV10 single points for the adatom's vibrations in the DFT code, 6 runs (97 atoms): 17 to 35 s each on one H100.", "PBEsol relaxation of a bulk metal in the DFT code (1 atoms): 5 s on 8 vCPUs (AMD EPYC).", "PBEsol relaxation of a clean slab, 2 runs (96 atoms): 25 to 84 s each on 16 vCPUs (AMD EPYC).", "PBEsol single point of a clean slab, with the search for lower states, in the DFT code (96 atoms): 185 s on 16 vCPUs (Intel Xeon 6975P-C).", "PBEsol states of a free atom in the DFT code (1 atoms): 6 s on 8 vCPUs (AMD EPYC).", "PBEsol points that settle a minimum, and its search for lower states, in the DFT code, 3 runs (97 atoms): 22 to 29 s each on one H100.", "PBEsol points that settle a saddle, and its search for lower states, in the DFT code, 6 runs (97 atoms): 29 to 145 s each on one H100.", "RPBE relaxation of a bulk metal in the DFT code (1 atoms): 6 s on 8 vCPUs (AMD EPYC).", "RPBE relaxation of a clean slab, 2 runs (96 atoms): 47 to 169 s each on 16 vCPUs (Intel Xeon, Intel Xeon 6975P-C).", "RPBE single point of a clean slab, with the search for lower states, in the DFT code (96 atoms): 133 s on 16 vCPUs (AMD EPYC).", "RPBE states of a free atom in the DFT code (1 atoms): 7 s on 8 vCPUs (AMD EPYC).", "RPBE points that settle a minimum, and its search for lower states, in the DFT code, 3 runs (97 atoms): 27 to 32 s each on one H100.", "RPBE points that settle a saddle, and its search for lower states, in the DFT code, 6 runs (97 atoms): 27 to 96 s each on one H100."]}